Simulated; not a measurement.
{"formula": "RhIrO4", "space_group": "Cmmm", "property": "orbital make-up of the electronic states", "method": {"name": "r²SCAN, with Löwdin's projections of the states", "program": "our DFT code", "known_error": "In our tests on 61 crystals, our DFT code and VASP agreed within 0.05 eV on a centre and 1 point on a share nine times in ten, but another choice of orbitals often changes a share by 10 to 60% of itself, and typically moves a centre by 0.1 eV, or by 0.3 for an early metal's d and 0.7 for a metal's p."}, "notes": ["Our DFT code projects the states on free atoms' orbitals, made orthogonal by Löwdin's method, and our own script averages over energy, so counts and shares are approximate.", "A shell's centre is the mean energy of the middle 80% of its filled states, over all its element's atoms, and its marks are the means around their 10% and 90% points. Its count includes its share of the bonds, so a formally empty shell has one too.", "What a shell has below the lowest energy that is counted, as in the 2s bands of N, O and F, is left out, so its count can be short.", "Energies are from the Fermi level, and states are counted down to −12 eV. A shell may have gaps between its marks, so its centre is a mean and needn't be a level. Weight in a distant band can pull a mark far out, and the centre too.", "Densities of states are of both spins, and are converged to about 5%, except beside narrow peaks and in dips. Those at the Fermi level are averaged over about 0.1 eV, so beside a steep edge they take in its tail.", "The rest of the states lies in shells that aren't named, such as most elements' outer s, or in no orbital, as between the atoms. Most metals' empty p shells aren't projected on, so their neighbours' counts and shares take in part of that weight.", "These states are calculated without spin–orbit coupling, which would split Ir 5d.", "The remaining notes are on the crystal's structure and ground state.", "Without a U, r²SCAN can turn an insulating oxide or halide with moments into a metal.", "r²SCAN can give a metal moments that are too large, or that the real one lacks, and can choose the wrong order."], "caution": "The crystal's structure or ground state is in some doubt; see the notes after the results.", "structure": {"cell": {"a": 6.323, "b": 6.377, "c": 3.127}, "sites": [["Rh", "2a", 0, 0, 0], ["Ir", "2c", 0.5, 0, 0.5], ["O", "4h", 0.1956, 0, 0.5], ["O", "4i", 0, 0.31, 0]], "relaxed_in": "r²SCAN", "starting_structure": "a calculated one from the Open Quantum Materials Database"}, "values": {"filled_shells": {"Rh 4d": {"electrons_per_atom": 7.1, "centre_eV": -3.38, "lower_mark_eV": -7.7, "upper_mark_eV": -1.0}, "Ir 5d": {"electrons_per_atom": 6.6, "centre_eV": -4.12, "lower_mark_eV": -8.1, "upper_mark_eV": -0.9}, "O 2p": {"electrons_per_atom": 4.8, "centre_eV": -5.13, "lower_mark_eV": -8.0, "upper_mark_eV": -1.6}}, "states_at_the_fermi_level_per_eV_per_atom": 0.45, "mean_states_per_eV_per_atom_in_ranges_from_the_fermi_level": {"−1.5 to 0 eV": 0.51, "−0.3 to 0 eV": 0.46, "0 to 0.3 eV": 0.42, "0 to 1.5 eV": 0.28}, "shares_at_the_fermi_level_percent": {"O 2p": 45, "Ir 5d": 33, "Rh 4d": 20, "the rest": 2}, "states_at_the_fermi_level_per_eV_per_atom_of_its_element": {"Rh 4d": 0.53, "Ir 5d": 0.9, "O 2p": 0.3}}, "ground_state": {"method": "r²SCAN", "program": "our DFT code", "energy_above_hull_meV_per_atom": 0, "magnetic_order": "antiferromagnetic", "kind_of_order_is_decided_in_this_method": false}, "notes_on_the_results": {"notes": ["Within 1.5 eV of the Fermi level the density of states, per eV and atom and averaged over about 0.1 eV, is highest (0.96) at the lower end of that range. Within 1.5 eV of the Fermi level it is lowest (0.11) at +0.90 eV.", "The remaining notes are on the crystal's structure and ground state.", "The crystal's relaxation began in space group P2/m with 6 atoms in the primitive cell, and ended within 0.03 Å of the higher symmetry of space group Cmmm.", "The magnetic order is undecided, since the lowest states are too close to rank with confidence.", "Spin–orbit coupling takes the ground state's largest spin moment from 0.21 to 0.12 μB."]}, "run_times": {"this_property": ["Our DFT code, r²SCAN single point with density of states (12 atoms, 352 k-points, 2,520-point k-mesh for the density of states, spin-polarised): 70 s on 16 vCPUs (Intel Xeon)."]}}